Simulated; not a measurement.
{"fragment": "Zr(cyclo[C(CH2)CHCHCHCH])(CH3O)(MeCp)(CH3)", "formula": "ZrC14H19O", "abbreviations": {"MeCp": "methylcyclopentadienyl, C6H7"}, "face": "ZrSi₂(021)", "about": "Part of a network of reactions for the thermal atomic layer deposition of ZrSi2 on itself. The slab was cut from the crystal at rev-vdW-DF2's lattice (a = 3.698, b = 14.789, c = 3.674 Å), and is 8.9 Å thick, with its lowest 56% of atoms held and Si outermost. In rev-vdW-DF2 it had the lowest surface energy, by only 2.8%, of 36 endings of 9 low-index faces that aren't polar, each in its smallest cell, at chemical potentials midway between those of the film's equilibria with its two neighbouring solids. In rev-vdW-DF2's tests of this slab with Cl, CO and an adatom, a finer k-mesh than the energies' moved an energy of adsorption by up to 0.02 eV (1.3%), a wider cell (where the site was the same) by 0.03 eV (2.3%), and more held layers by 0.10 eV (7.1%), where the percentages are of those energies' mean size. By rev-vdW-DF2's static energies this ending would take up more Si even at the film's Si-poor limit, so a lone fragment here binds to a face that would probably be partly covered.", "method": "Plane-wave PAW DFT. rev-vdW-DF2 made the structures and vibrations, from starts that learned potentials proposed, and r²SCAN+rVV10, optB88-vdW and RPBE are single points on those structures. optB88-vdW is close kin to rev-vdW-DF2, so their agreement shows little, and RPBE has no dispersion, so it binds large fragments too weakly. A star marks what is adsorbed. Each fragment is alone in its cell on a clean face, where a film that grows is crowded and rough. Energies are electronic, with no zero-point energy unless they say so. The slab is Zr30Si60, with its lowest 50 atoms held, in a cell of 1.53 nm² by 30 Å, with a dipole correction. Its k-mesh is 2×2 shifted for structures and 2×2 shifted for energies, which are extrapolated from a Gaussian smearing of 0.2 eV. Each energy had a search for lower electronic states. rev-vdW-DF2's also tested for a magnet, and the other methods have spin only where it found one. Free molecules and solids were relaxed in rev-vdW-DF2 too, in cells and meshes of their own, and each method has one cutoff for them and the slab. Atoms count as bonded within 1.22 times the sum of their covalent radii plus 0.1 Å, and hollows of different stacking aren't told apart. Wavenumbers are with the slab held still, so by the reduced mass the stretch of a bond to one of its atoms is too low, by up to about half where that atom is much the lighter.", "search": "The learned potential PET-MAD relaxed 112 starts, which were made by docking it at random sites. It then tried 96 changes to the lowest. Another learned potential relaxed 144 more starts. DFT relaxed 4 of the proposed structures.", "known_errors": ["Against 9 binding energies of H, O and small molecules on Ru, Rh and Ir, derived from measurements, the mean absolute error was 0.33 eV (29% of the mean size) in rev-vdW-DF2, 0.49 (43%) in r²SCAN+rVV10, 0.33 (29%) in optB88-vdW and 0.29 (25%) in RPBE. In rev-vdW-DF2, all of them were too strong. RPBE's error is mostly that of NH₃ and two alkanes, which it binds too weakly or not at all. In rev-vdW-DF2, 7 differences between them of over 0.2 eV (0.61 on average) were 25% off, and 100% had the right sign. So rev-vdW-DF2 missed our pass mark (0.2 eV and 25%, with differences under 50% off and 85% right in sign). Trends between faces are barely tested. No measured case had a halogen, a precursor or a large ligand, or was on Mo or a compound.", "In all 26 whole reactions that were checked against tabulated enthalpies (of metal halides, carbonyls and RuO₄), all four methods put the way from the gaseous precursor to the film too far uphill, by a mean 1.6 to 1.9 eV a molecule (47% to 57% of the mean size). Their spread doesn't show this error, and how it's shared among the steps is unknown.", "A random 75 early fragments were searched again, about three times as hard and from another seed. In rev-vdW-DF2 that found a state over 0.1 eV lower (3% of a mean formation energy) in 6 of them, by at most 0.8 eV. The larger ones among them had had about 50 to 65 starts on PET-MAD, where later ones have 112."], "first_starts_that_became_something_else_on_PET-MAD": {"Zr(cyclo[C(CH2)CHCHCHCH])(CH3O)(MeCp)* + CH3*": 13, "Zr(cyclo[C(CH2)CCHCHCH])(CH3O)(MeCp)(CH3)* + H*": 1, "Zr(cyclo[C(CH2)CHCHCHCH])(MeCp)(CH3)* + CH3O*": 1, "Zr(cyclo[C(CH2)CHCHCHCH])(MeCp)* + CH3O* + CH3*": 1, "others": 3}, "formation_energy_eV": {"reaction": "Zr(solid) + 14 CH4(g) + H2O(g) → Zr(cyclo[C(CH2)CHCHCHCH])(CH3O)(MeCp)(CH3)* + 19.5 H2(g)", "rev-vdW-DF2": 10.25, "r²SCAN+rVV10": 11.67, "optB88-vdW": 9.86, "RPBE": 13.89, "range": "4.03 eV, 35% of their mean size (1.81 eV without RPBE)", "signs": "agree"}, "in_rev-vdW-DF2": {"bonded": "C to 1 Si and 1 Zr; H to 1 Zr", "bonds_to_the_slab_Å": {"C2–Si(s)": [1.94], "C2–Zr(s)": [2.82], "H3–Zr(s)": [2.27]}, "own_bonds_Å": {"Zr1–C5": 2.58, "C2–C5": 1.49, "Zr1–C6": 2.52, "C5–C6": 1.42, "Zr1–C8": 2.56, "C6–C8": 1.43, "Zr1–C10": 2.6, "C8–C10": 1.41, "Zr1–C12": 2.6, "C5–C12": 1.42, "C10–C12": 1.42, "Zr1–C14": 2.29, "Zr1–C22": 2.54, "C18–C22": 1.5, "Zr1–C23": 2.54, "C22–C23": 1.42, "Zr1–C25": 2.54, "C23–C25": 1.42, "Zr1–C27": 2.54, "C25–C27": 1.42, "Zr1–C29": 2.53, "C22–C29": 1.43, "C27–C29": 1.42, "Zr1–O35": 1.96, "C31–O35": 1.4}, "bader_charge_e": -0.67, "bader_charges_e": {"Zr1": 2.11, "C2": -0.64, "C5": -0.11, "C6": -0.18, "C8": -0.15, "C10": -0.12, "C12": -0.15, "C14": -0.42, "C18": 0.04, "C22": -0.12, "C23": -0.15, "C25": -0.16, "C27": -0.12, "C29": -0.15, "C31": 0.55, "O35": -1.16}, "work_function_eV": {"clean": 4.93, "with_it": 4.63}, "d_band_centre_of_the_bonded_atoms_when_clean_eV": 1.31, "largest_move_of_a_slab_atom_Å": 0.17, "wavenumbers_cm-1": "18 21 28 41 53 59 75 91 102 105 121 125 140 153 165 184 203 221 233 238 261 290 313 327 329 354 356 448 464 522 551 594 604 608 617 625 646 664 691 769 770 780 788 824 840 842 846 872 881 924 927 963 1014 1019 1031 1036 1044 1047 1060 1065 1116 1121 1135 1137 1190 1225 1226 1235 1238 1340 1347 1365 1369 1382 1383 1397 1402 1405 1407 1424 1428 1435 1440 1449 1468 1482 2635 2861 2910 2914 2931 2945 2948 2979 2987 2992 3009 3110 3118 3123 3123 3134 3136 3151 3159", "poses_and_their_eV_above_it_on_the_structures_mesh": [["C to 1 Si and 1 Zr; H to 1 Zr", 0.0], ["C to 1 Si and 1 Zr; H to 1 Zr", 0.02], ["C to 1 Si; O to 1 Si", 0.06], ["C to 1 Si and 1 Zr; H to 1 Zr; O to 1 Si", 0.12]], "structure_Å": "Zr1 0.00 0.00 4.50; C2 0.50 -0.74 1.10; H3 1.25 0.10 1.07; H4 1.08 -1.57 1.54; C5 -0.60 -0.32 2.02; C6 -0.94 1.01 2.39; H7 -0.46 1.91 2.02; C8 -2.05 0.95 3.29; H9 -2.55 1.81 3.73; C10 -2.36 -0.40 3.50; H11 -3.14 -0.79 4.16; C12 -1.47 -1.19 2.72; H13 -1.43 -2.28 2.70; C14 -0.93 -1.46 6.00; H15 -1.27 -2.37 5.47; H16 -1.80 -1.06 6.55; H17 -0.17 -1.76 6.73; C18 2.69 2.23 3.95; H19 3.35 1.37 3.78; H20 2.28 2.54 2.97; H21 3.32 3.06 4.31; C22 1.60 1.92 4.93; C23 0.30 2.48 4.94; H24 -0.09 3.19 4.20; C25 -0.42 1.96 6.05; H26 -1.44 2.20 6.32; C27 0.45 1.09 6.75; H28 0.21 0.53 7.65; C29 1.69 1.06 6.06; H30 2.56 0.46 6.34; C31 2.86 -1.48 3.85; H32 3.30 -1.18 2.88; H33 2.95 -2.58 3.93; H34 3.47 -1.03 4.66; O35 1.52 -1.10 3.94; Zr(s) 1.61 0.62 -1.11; Si(s) -0.21 -1.44 -0.57"}, "run_times": ["a search for a fragment's poses with the learned potential PET-MAD (125 atoms): 1,919 s on 16 vCPUs (AMD EPYC).", "relaxations with a learned potential, and not DFT (125 atoms): 35 s on one shared H100.", "rev-vdW-DF2 relaxation of a slab, 5 runs (90 to 125 atoms): 52 to 896 s each on 16 vCPUs (AMD EPYC, Intel Xeon).", "rev-vdW-DF2 single point on a slab, with a search for lower electronic states, 4 runs (90 to 125 atoms): 37 to 499 s each on 16 vCPUs (AMD EPYC, Intel Xeon).", "r²SCAN+rVV10 single point on a slab, with a search for lower electronic states, 2 runs (90 to 125 atoms): 193 to 319 s each on 16 vCPUs (Intel Xeon).", "optB88-vdW single point on a slab, with a search for lower electronic states, 2 runs (90 to 125 atoms): 37 to 42 s each on 16 vCPUs (AMD EPYC).", "RPBE single point on a slab, with a search for lower electronic states, 2 runs (90 to 125 atoms): 31 to 56 s each on 16 vCPUs (AMD EPYC, Intel Xeon).", "rev-vdW-DF2 force constants of an adsorbate by finite differences in the DFT code, 6 runs (125 atoms): 623 to 2,333 s each on 16 vCPUs (AMD EPYC, Intel Xeon)."]}